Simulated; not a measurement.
{"formula": "Ca3Au2Al4", "space_group": "C2/m", "property": "Bader charges", "method": {"name": "r²SCAN, with Bader's analysis of the density", "program": "our DFT code", "known_error": "In our tests on over 100 crystals, our DFT code's and VASP's mean charges of an element differed by 0.01 e in the median, and by about 0.3 e at most, in perchlorates, where our DFT code's match a calculation with all the electrons."}, "notes": ["Sites are numbered by element in the order of the structure's list, and are given only where an element's atoms differ by 0.05 e or more.", "A Bader charge is not an oxidation state: in a salt it's usually smaller, and in an alloy it also counts how the atoms share the space.", "Our own script averages the atoms' charges, and gives any maximum of the density on a bond between two like atoms of a non-metal or metalloid to those atoms.", "Electrons between the atoms, as in an electride, count as an atom's unless the density has a maximum there.", "The values leave out spin–orbit coupling."], "values": {"mean_charges_e": {"Ca": 1.38, "Au": -2.66, "Al": 0.29}, "charges_of_unlike_sites_e": {"Al1": 0.83, "Al2": -0.25}, "mean_basin_volumes_Å3": {"Ca": 14.8, "Au": 39.0, "Al": 21.1}}, "structure": {"cell": {"a": 10.944, "b": 4.462, "c": 8.852, "beta": 106.83}, "sites": [["Ca", "2a", 0, 0, 0], ["Ca", "4i", 0.3785, 0, 0.3084], ["Au", "4i", 0.3344, 0, 0.6784], ["Al", "4i", 0.116, 0, 0.4315], ["Al", "4i", 0.2729, 0, 0.9323]], "relaxed_in": "r²SCAN", "starting_structure": "a calculated one from the Alexandria database"}, "ground_state": {"method": "r²SCAN", "program": "our DFT code", "energy_above_hull_meV_per_atom": 76, "magnetic_order": "none"}, "run_times": {"this_property": ["Our DFT code, r²SCAN single point with Bader charges (9 atoms, 480 k-points): 12 s on 16 vCPUs (AMD EPYC)."]}}